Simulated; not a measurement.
{"formula": "BaPd2SnSb", "space_group": "P4/nmm", "property": "Mössbauer parameters", "of": {"nucleus": "121Sb"}, "method": {"name": "r²SCAN", "program": "dft", "known_error": "In our tests its isomer shifts missed 16 measured ones by 0.5 mm/s on average, and its quadrupole couplings missed 83 measured ones of various elements, three of them Sb's, by 10% in the median."}, "notes": ["The parameters are for atoms at rest. Velocities are for the γ ray of 37.13 keV. The coupling is eQVzz, for the ground level's tabulated quadrupole moment Q of −543 mb (Stone, IAEA, INDC(NDS)-0833, 2021).", "The isomer shift is against InSb, from the density at the nucleus by a straight line that is fitted to the measured shifts of 16 sites. In our tests that line put InSb itself at +0.47 mm/s, and not at zero. How well it ranks similar crystals hasn't been tested.", "Spin–orbit coupling is left out, which can move the gradients at and beside Sn and Sb. In our tests it moved some heavy elements' by next to nothing, and Bi's in Bi₂Se₃ by over half."], "caution": "The crystal's structure or ground state is in some doubt; see the notes after the results.", "structure": {"origin_choice": 2, "cell": {"a": 4.866, "c": 10.445}, "sites": [["Ba", "2c", 0.25, 0.25, 0.2508], ["Pd", "2a", 0.75, 0.25, 0], ["Pd", "2c", 0.25, 0.25, 0.6219], ["Sn", "2c", 0.25, 0.25, 0.8873], ["Sb", "2b", 0.75, 0.25, 0.5]], "relaxed_in": "r²SCAN", "starting_structure": "a calculated one from the Open Quantum Materials Database"}, "values": {"sites": {"Sb": {"isomer_shift_mm_per_s": -0.57, "quadrupole_coupling_mm_per_s": 10.66, "Vzz_1e21_V_per_m2": -24.3, "asymmetry": 0, "Vzz_axis": "along c"}}}, "ground_state": {"method": "r²SCAN", "program": "dft", "energy_above_hull_meV_per_atom": 40, "magnetic_order": "none"}, "notes_on_the_results": {"notes": ["By Löwdin's projections, Sb's valence shell holds 1.62 s and 3.37 p electrons, of which the p orbital along the axis of Vzz holds 1.28 electrons, and the two across it 1.05 each on average. These counts move charge from anions to cations, so they compare only between sites with like neighbours, and to about 0.03 electron. In our tests such counts followed large changes of a gradient, but not always those of about 10%. In a few test crystals an s electron was worth about −19 mm/s of shift, and a p electron +1.", "The remaining notes are on the crystal's structure and ground state.", "The crystal lies 40 meV per atom above another structure of this formula, one from OQMD in space group P2_1/m."]}, "run_times": {"this_property": ["r²SCAN single point with electric field gradients (10 atoms, 1,620 k-points): 23 s on 16 vCPUs (Intel Xeon).", "r²SCAN single point with electric field gradients (10 atoms, 726 k-points): 1.7 min on 4 vCPUs (Intel Xeon).", "r²SCAN single point (10 atoms, 384 k-points): 99 s on 4 vCPUs (Intel Xeon).", "Together these used 20 vCPU-minutes."]}}